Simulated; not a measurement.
{"formula": "Ba7Ru4O15Br2", "space_group": "R-3m", "property": "relaxed structure and formation energy", "method": {"name": "r²SCAN", "program": "dft", "known_error": "On oxides and halides in our tests, it missed measured formation enthalpies by 0.07 eV per atom and volumes by 1% on average. Its competing phases and elements may have used any of our builds. Put on one zero, their energies agreed within 0.13 meV per atom in nine of ten, but about one magnetic run in fifty ended in another state."}, "notes": ["The hull is built from a list of measured and predicted phases of these elements, in the same method. Most of those were relaxed by a learned potential and then loosely by DFT, which in a few left the potential's cell as it was.", "In our tests the cohesive energies of 22 transition metals missed by 0.4 eV per atom on average, and a compound carries its elements' errors in proportion.", "The states at the Fermi level are averaged over about 0.1 eV.", "A label such as Ba1 counts that element's sites, in the structure's order.", "The formation energy is relative to bcc Ba, hcp Ru, O₂ molecules and solid Br₂.", "Our list of phases has no other structure of this formula, so none was compared.", "Without a U, r²SCAN can turn an insulating oxide or halide with moments into a metal.", "The calculation leaves out spin–orbit coupling, which is strong on Ru, and can change or remove the moments, and with them the order and any gap.", "r²SCAN can give a metal moments that are too large, or that the real one lacks, and can choose the wrong order."], "caution": "Some of these results are doubtful; see the notes after them.", "values": {"formation_energy_eV_per_atom": -2.247, "energy_above_hull_meV_per_atom": 0, "cohesive_energy_eV_per_atom": 5.27, "band_gap_eV": 0.0, "states_at_fermi_level_per_eV_per_atom": 0.08, "unenhanced_sommerfeld_coefficient_mJ_per_K2_per_mol_of_atoms": 0.19, "density_g_per_cm3": 5.67, "volume_Å3_per_atom": 18.47, "magnetic_order": "ferrimagnetic", "kind_of_order_is_decided_in_this_method": false, "net_moment_μB_per_formula_unit": 2.0, "dimensions_of_bonding": 3, "is_polar": false, "nearest_neighbours_Å": {"Ru–O": 1.87, "Ba–O": 2.55, "Ba–Br": 3.31}, "neighbours": {"Ba1": "12 O (6 at 2.91 and 6 at 2.99 Å) [BaO₁₂ cuboctahedron]", "Ba2": "9 O (3 at 2.68 and 6 at 2.94 Å) and 1 Br at 3.31 Å", "Ba3": "3 O at 2.55 Å and 4 Br (1 at 3.44 and 3 at 3.51 Å)", "Ba4": "12 O (3 at 2.89, 6 at 2.91 and 3 at 2.95 Å) [BaO₁₂ anticuboctahedron]", "Ru1 and Ru2": "6 O at 1.87 to 2.08 Å [RuO₆ octahedron, uneven bonds, angles 79 to 97°]", "O1": "2 Ru at 1.99 Å (180° apart) and 4 Ba (2 at 2.91 and 2 at 2.95 Å)", "O2": "2 Ru at 2.00 and 2.08 Å (83° apart) and 4 Ba (1 at 2.68, 2 at 2.91 and 1 at 2.99 Å)", "O3": "1 Ru at 1.87 Å and 4 Ba (1 at 2.55, 1 at 2.89 and 2 at 2.94 Å)", "Br": "5 Ba (1 at 3.31, 1 at 3.44 and 3 at 3.51 Å)"}, "shortest_distances_of_other_pairs_Å": {"Ru–Ru": 2.71, "Ba–Ru": 3.4, "Ba–Ba": 3.85}, "lowest_mixture_of_other_formulas": [{"formula": "Ba5Ru2O9Br2", "space_group": "P6_3/mmc", "share_of_atoms": 0.643, "formation_energy_eV_per_atom": -2.355, "structure_is_from": "the Materials Project"}, {"formula": "BaRuO3", "space_group": "P6_3/mmc", "share_of_atoms": 0.357, "formation_energy_eV_per_atom": -2.047, "structure_is_from": "the Materials Project"}], "energy_above_that_mixture_meV_per_atom": -1}, "measured": ["Measured at an unlisted temperature: a = 5.797 Å and c = 52.866 Å (Scheske and Müller-Buschbaum, Journal of Alloys and Compounds, 1993; COD 2002612). The relaxed volume is 0.8% larger. In the measured cell, the relaxed fractional coordinates put every atom within 0.17 Å of its measured place. One Ba atom's nearest Br in the measured crystal lies at 3.16 Å, and in the relaxed one those two lie 3.31 Å apart. One Ba atom's 3 nearest O in the measured crystal lie at a mean of 2.67 Å, and in the relaxed one the same atoms lie at a mean of 2.55 Å. Either the calculation or the measurement may be at fault, since published coordinates are often much less sure than the cell.", "Measured: volume 18.31 Å³/atom (diffraction)."], "structure": {"cell": {"a": 5.816, "c": 52.951}, "sites": [["Ba", "3a", 0, 0, 0], ["Ba", "6c", 0, 0, 0.0814], ["Ba", "6c", 0, 0, 0.2089], ["Ba", "6c", 0, 0, 0.2876], ["Ru", "6c", 0, 0, 0.3535], ["Ru", "6c", 0, 0, 0.4047], ["O", "9e", 0.5, 0, 0], ["O", "18h", 0.1513, 0.8487, 0.6221], ["O", "18h", 0.1604, 0.8396, 0.4226], ["Br", "6c", 0, 0, 0.1439]], "relaxed_in": "r²SCAN", "before_relaxation": {"source": "a measured one from the Crystallography Open Database", "space_group": "R-3m", "cell": {"a": 5.797, "c": 52.866}, "sites": [["Ba", "3a", 0, 0, 0], ["Ba", "6c", 0, 0, 0.0824], ["Ba", "6c", 0, 0, 0.2057], ["Ba", "6c", 0, 0, 0.2868], ["Ru", "6c", 0, 0, 0.3533], ["Ru", "6c", 0, 0, 0.4048], ["O", "9e", 0.5, 0, 0], ["O", "18h", 0.1513, 0.8487, 0.6227], ["O", "18h", 0.1617, 0.8383, 0.4223], ["Br", "6c", 0, 0, 0.1422]]}}, "notes_on_the_results": {"notes": ["DFT reaches this structure both by itself and after a learned potential has taken the relaxation's first steps. No distortion of lower symmetry was looked for, except any that an order of spins or orbitals brings, so the crystal may be unstable against one.", "Through its 3 to 12 O and 0 to 4 Br, each Ba shares faces with 4 to 8 Ba and 0 to 7 Ru, edges with 0 to 3 Ba, and corners with 6 to 9 Ba and 0 to 6 Ru. Through its 6 O, Ru1 shares faces with 7 Ba and 1 Ru, and corners with 3 Ba and 3 Ru (Ru–O–Ru 180°). Through its 6 O, Ru2 shares faces with 6 Ba and 1 Ru, and corners with 6 Ba.", "The magnetic order is undecided, since the lowest states are too close to rank with confidence.", "The Ru ions lie on a symmetry axis and, by a rough count from the net moment, may have their d level partly filled, and no run started from a Jahn–Teller distortion that alternates from ion to ion. So r²SCAN could have missed a gap that needs such a distortion, or an order of the orbitals or charges."]}, "run_times": {"relaxation_and_ground_state": ["r²SCAN single point, 3 runs (28 atoms): from 19 s (64 k-points, light settings) to 22 s (16 k-points, spin-polarised) on 4 vCPUs (AMD EPYC), summing to 62 s.", "r²SCAN single point, 23 runs (spin-polarised): from 12 s (28 atoms, 98 k-points, light settings) to 42 s (56 atoms, 64 k-points, light settings) on 16 vCPUs (AMD EPYC), summing to 9.1 min.", "r²SCAN relaxation, 6 runs (spin-polarised): from 19 s (28 atoms, 49 k-points, 6 steps) to 41 s (56 atoms, 25 k-points, 9 steps) on 16 vCPUs (AMD EPYC), summing to 3.2 min.", "r²SCAN single point (28 atoms, 64 k-points, spin-polarised, light settings): 57 s on 16 vCPUs (AMD EPYC).", "r²SCAN single point with band energies, 2 runs (28 atoms, 200 k-points, spin-polarised): 30 s (bands at 3 k-points) and 46 s (bands at 59 k-points) on 16 vCPUs (AMD EPYC).", "Together these used 3.9 vCPU-hours."]}}